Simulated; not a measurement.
{"formula": "SrCaGaGeN", "space_group": "P2_1/m", "property": "Seebeck coefficient against doping and temperature", "of": {"carriers": "electrons"}, "method": {"name": "Boltzmann equation at a constant relaxation time, on HSE06's bands with spin–orbit coupling, as our own script fitted them to its levels and r²SCAN's", "program": "The DFT code and BoltzTraP2 26.3.1", "known_error": "In our tests on 16 doped crystals with gaps under 1 eV in r²SCAN, it missed 66 measured coefficients by 20 μV/K in the median, and nine in ten by under 70."}, "notes": ["BoltzTraP2 interpolated the bands from 592 k-points that symmetry leaves distinct, and misses further points near the edges by about 1 meV.", "The undoped values hang on the gap, and the coefficient above all on the assumption that electrons and holes have the same relaxation time. At 300 K they hold only for a perfect crystal, since a real one's defects can outnumber so few carriers.", "Each mass is that of one parabolic band with as many electrons and the same conductivity or Seebeck coefficient. Those are of the electrons alone, and count the undoped crystal's own among them.", "The values without an axis are for grains of all orientations side by side. In so low a symmetry the axes are the conductivity's principal ones, which are found anew at each doping and temperature.", "While one sign of carrier conducts, the coefficient depends on how the relaxation time changes with energy, and not on its length. The second set of values has scattering in proportion to the density of states, which in doped crystals missed measurements by more, nearly always falling short, and sometimes had the wrong sign.", "The highest power factor is sought among the dopings of 10¹⁷ to 10²¹ per cm³ that give the coefficient the carriers' own sign, and leave the Fermi level within 0.5 eV of the gap.", "Doping only moves the Fermi level in the static crystal's bands, which is crude at 10²¹ per cm³. Phonon drag and polarons are left out, and whether the crystal can be so doped or so heated isn't calculated."], "caution": "Some of these results are doubtful; see the notes after them.", "structure": {"cell": {"a": 6.769, "b": 3.995, "c": 8.494, "beta": 108.36}, "sites": [["Sr", "2e", 0.1914, 0.25, 0.3765], ["Ca", "2e", 0.1876, 0.25, 0.9669], ["Ga", "2e", 0.5345, 0.25, 0.7734], ["Ge", "2e", 0.6795, 0.25, 0.2882], ["N", "2e", 0.8276, 0.25, 0.8421]], "relaxed_in": "r²SCAN", "starting_structure": "a calculated one from the Open Quantum Materials Database"}, "values": {"net_doping_per_cm3": [1e+18, 1e+19, 1e+20, 1e+21], "seebeck_coefficient_microvolt_per_K": {"300 K": [-559, -362, -170, -42], "600 K": [-154, -428, -244, -80], "900 K": [147, -125, -282, -110]}, "seebeck_coefficient_with_scattering_by_density_of_states_microvolt_per_K": {"300 K": [-526, -329, -142, -13], "600 K": [283, -345, -205, -38], "900 K": [291, 188, -214, -69]}, "seebeck_coefficient_by_axis_microvolt_per_K": {"best conducting": {"300 K": [-562, -364, -173, -48], "600 K": [-4, -426, -251, -93], "900 K": [231, -21, -289, -126]}, "second": {"300 K": [-554, -356, -164, -32], "600 K": [-505, -426, -232, -58], "900 K": [-256, -380, -267, -80]}, "third": {"300 K": [-567, -370, -181, -43], "600 K": [-350, -442, -253, -71], "900 K": [-100, -290, -284, -91]}}, "conductivity_over_relaxation_time_1e18_per_ohm_m_s": {"300 K": [0.046, 0.46, 4.5, 38], "600 K": [0.087, 0.43, 4.2, 36], "900 K": [0.78, 0.75, 3.9, 33]}, "conductivity_over_relaxation_time_by_axis_1e18_per_ohm_m_s": {"best conducting": {"300 K": [0.072, 0.72, 7.2, 65], "600 K": [0.18, 0.71, 6.9, 63], "900 K": [1.9, 1.5, 6.6, 60]}, "second": {"300 K": [0.052, 0.51, 5.0, 36], "600 K": [0.062, 0.45, 4.4, 32], "900 K": [0.31, 0.51, 3.7, 27]}, "third": {"300 K": [0.014, 0.14, 1.4, 14], "600 K": [0.023, 0.14, 1.4, 12], "900 K": [0.15, 0.2, 1.3, 11]}}, "undoped_seebeck_coefficient_microvolt_per_K": {"300 K": 414, "600 K": 228, "900 K": 174}, "undoped_seebeck_coefficient_with_scattering_by_density_of_states_microvolt_per_K": {"300 K": 791, "600 K": 415, "900 K": 294}, "undoped_seebeck_coefficient_by_axis_microvolt_per_K": {"best conducting": {"300 K": 594, "600 K": 334, "900 K": 252}, "second": {"300 K": -453, "600 K": -287, "900 K": -223}, "third": {"300 K": 105, "600 K": -31, "900 K": -76}}, "undoped_conductivity_over_relaxation_time_1e18_per_ohm_m_s": {"300 K": 0.00031, "600 K": 0.096, "900 K": 0.81}, "undoped_conductivity_over_relaxation_time_by_axis_1e18_per_ohm_m_s": {"best conducting": {"300 K": 0.00074, "600 K": 0.23, "900 K": 2.0}, "second": {"300 K": 0.00013, "600 K": 0.038, "900 K": 0.3}, "third": {"300 K": 6.2e-05, "600 K": 0.019, "900 K": 0.15}}, "undoped_carriers_of_each_sign_per_cm3": {"300 K": 1800000000000000.0, "600 K": 5.8e+17, "900 K": 5.4e+18}, "fermi_level_above_the_conduction_band_bottom_eV": {"300 K": [-0.11, -0.05, 0.03, 0.21], "600 K": [-0.25, -0.14, -0.02, 0.2], "900 K": [-0.31, -0.25, -0.08, 0.18]}, "conductivity_mass_in_electron_masses": {"300 K": [0.62, 0.62, 0.62, 0.74], "600 K": [0.66, 0.66, 0.67, 0.79], "900 K": [0.72, 0.72, 0.73, 0.86]}, "seebeck_mass_in_electron_masses": {"300 K": [1.7, 1.7, 1.6, 1.4], "600 K": [1.5, 1.5, 1.5, 1.4], "900 K": [1.5, 1.5, 1.4, 1.3]}, "highest_power_factor_over_relaxation_time_1e10_W_per_m_K2_s": {"300 K": 13, "600 K": 30, "900 K": 45}, "doping_at_that_power_factor_per_cm3": {"300 K": 1e+20, "600 K": 3e+20, "900 K": 5e+20}, "seebeck_coefficient_at_that_power_factor_microvolt_per_K": {"300 K": -156, "600 K": -157, "900 K": -165}, "gap_of_these_bands_eV": 0.49}, "ground_state": {"method": "r²SCAN", "program": "dft", "energy_above_hull_meV_per_atom": 0, "magnetic_order": "none"}, "notes_on_the_results": {"notes": ["The bands are r²SCAN's, corrected by a fit to HSE06's own levels at 42 k-points. Near the edges the fit misses a point that is left out of it by about 2 meV, on average.", "The bands have a gap of 0.49 eV, against a gap of 0.20 eV in r²SCAN with spin–orbit coupling. HSE06 was made self-consistent on a thin k-mesh, which can widen a narrow gap by about 0.05 eV.", "Within 0.3 eV of their bottom, the conduction bands have minima at a point near k = (0.38, 0.49, −0.38) (2 valleys) and at the zone-boundary point k = (0.5, 0.5, −0.5) (one valley, 0.01 eV higher). Here k is in the reciprocal axes of the conventional cell. Valleys with a barrier of under 15 meV between them count as one.", "The undoped crystal's own electrons and holes change the coefficient by 10 μV/K or more up to 10¹⁹ per cm³ at 600 K and up to 10¹⁹ at 900 K, and the second set's often at heavier doping and lower temperature too. Those values, of which some even have their sign reversed, hang on the gap, and on giving electrons and holes the same relaxation time.", "The remaining notes are on the crystal's structure and ground state.", "In r²SCAN, a gap as narrow as this crystal's is often half the real one, or less."]}, "run_times": {"this_property": ["r²SCAN+SOC single point with band energies, 8 runs (10 atoms, 96 k-points): from 13 s (bands at 8 k-points) to 36 s (bands at 100 k-points) on 16 vCPUs (AMD EPYC), summing to 3.5 min.", "Gaussian-process model of a hybrid's correction to the bands, 3 runs: 2 s each on 4 vCPUs (AMD EPYC), summing to 6 s.", "HSE06+SOC single point with band energies, 2 runs (10 atoms, 18 k-points, light settings): 71 s (bands at 15 k-points) and 80 s (bands at 19 k-points) on 16 vCPUs (AMD EPYC).", "BoltzTraP2, band interpolation and Boltzmann transport (10 atoms, 6 bands, 592 irreducible k-points): 23 s on 4 vCPUs (AMD EPYC).", "BoltzTraP2, band interpolation and search for valleys (10 atoms, 6 bands, 592 irreducible k-points): 22 s on 4 vCPUs (AMD EPYC).", "Together these used 1.7 vCPU-hours."]}}